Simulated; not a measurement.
{"formula": "Ce2RhN3", "space_group": "Immm", "property": "band gap", "method": {"name": "HSE06, without phonons or spin–orbit coupling", "program": "dft", "known_error": "In our tests HSE06 closed several narrow gaps, of up to 0.3 eV, and an optical one of 0.75 eV. A zero can also be false where the real crystal has a lower symmetry."}, "notes": ["The calculation keeps the crystal's symmetry, so it could miss a gap that needs orbitals or charges to order, or atoms to pair.", "The remaining notes are on the crystal's structure and ground state.", "r²SCAN leaves the 4f electron of trivalent Ce at the Fermi level, which can make an insulator a metal. A partly filled 4f shell has several states in r²SCAN, and a calculation can end in one that is up to 0.1 eV per atom above the lowest."], "values": {"band_gap_eV": 0.0}, "structure": {"cell": {"a": 3.439, "b": 3.92, "c": 12.344}, "sites": [["Ce", "4i", 0, 0, 0.3544], ["Rh", "2a", 0, 0, 0], ["N", "2d", 0.5, 0, 0.5], ["N", "4i", 0, 0, 0.1704]], "relaxed_in": "r²SCAN", "starting_structure": "a calculated one, made by putting other elements into a structure from the Materials Project or the Crystallography Open Database and relaxing it with the learned potential PET-OMat"}, "ground_state": {"method": "r²SCAN", "program": "dft", "energy_above_hull_meV_per_atom": 0, "band_gap_eV": 0.0, "magnetic_order": "none"}, "run_times": {"this_property": ["HSE06 single point with band energies (6 atoms, 243 k-points, bands at 7 k-points): 3.3 min on 16 vCPUs (Intel Xeon).", "HSE06 single point (6 atoms, 243 k-points): 34 s on 16 vCPUs (Intel Xeon).", "Together these used 62 vCPU-minutes."]}}